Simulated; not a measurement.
{"subject": "a clean grain boundary", "material": "Al (fcc)", "boundary": "Σ3 (110)/(114)[1-10] asymmetric tilt boundary", "method": "Plane-wave PAW DFT in our DFT code, at 0 K, without vibrations or spin–orbit coupling. The cell is a periodic bicrystal of 62 atoms, with two equivalent boundaries about 15 Å apart. r²SCAN relaxed its atoms (to 0.01 eV/Å, from a shaken start in place of the program's test for saddles) and its third vector, with the other two held at r²SCAN's bulk lattice. The boundary's energy is the bicrystal's excess over the perfect crystal, on the same k-points in the plane. The work of separation is the energy to part one boundary into two faces in the same repeat, so it has no plastic work and no larger reconstruction. The faces are as the cut leaves them, and may keep part of the boundary. r²SCAN relaxed the faces on a coarser mesh, and their energy is on the bicrystal's. The values in PBEsol and RPBE are single points on r²SCAN's structures, scaled evenly to each method's own bulk volume. The bicrystal's mesh has 144 k-points, a Gaussian smearing of 0.15 eV is extrapolated to none, and the smooth cutoff's middle is 450 eV in r²SCAN, 450 eV in PBEsol and 450 eV in RPBE. The search for lower electronic states was on for these energies.", "search": "Potentials only proposed the structures. 778 trials, many with annealing, varied the grains' slide and the boundary's number of atoms, in repeats of up to 2 coincidence cells. Most ran on the learned potential NEP89, and the learned potential PET-MAD ranked the best. The first two searches, which were independent, ended on the same energy. r²SCAN relaxed 2 candidates, and this is the lowest that ended soundly, or the simplest within 0.003 J/m² plus 0.7% of it. The cut is the weakest that the potential found among 30 flat and wavy ones, with the two weakest compared in r²SCAN.", "lab_check": "This sort missed its lab check, of clean boundaries in metals. The median of three of our higher-energy boundaries stood for a polycrystal. The energies were measured hot, and ours are at 0 K. Works of separation are unchecked.", "our_tests": "These are of samples from all our crystals. Of 62 boundaries searched again, about three times as long and from other seeds, 4 fell by 3 to 5% in energy and no other by over 1%. In 30, grains 1.7 times as thick changed the energy by 1.3% on average (at most 6.5%), and the excess volume by 0.03 Å (10% of its mean). Relaxing 13 again, with no symmetry and the program's own tolerances and test for saddles, left 12 within 0.5%, while one grain of the other transformed. On six, VASP's r²SCAN was within 3% of our DFT code's in the work of separation, and in the energy within 4%, or 0.003 J/m² for a twin of 0.02.", "geometry": {"disorientation_deg": 60.0, "lower_grain's_directions": {"x": "[1-10]", "y": "[00-1]"}, "r²SCAN_lattice_constants_A": [3.995, 3.995, 3.995], "in_series": ["the misorientation of the (111) twin, on other planes through [1-10], at 35.3° (the plane's inclination to (111))"]}, "boundary_energy_J_m2": {"r²SCAN": 0.368, "PBEsol": 0.296, "RPBE": 0.265}, "work_of_separation_J_m2": {"r²SCAN": 1.87, "PBEsol": 2.01, "RPBE": 1.54}, "agreement": "The methods agree on the sign of the boundary's energy, and span 28% of r²SCAN's value. The methods agree on the sign of the work of separation, and span 25% of r²SCAN's value.", "r²SCAN_form": {"about": "A bond joins atoms within 3.41 Å. An atom is disturbed if its nearest shells, of twelve or more atoms, lie, as a root mean square, over a tenth of the shortest bond from their places in either grain. A hole's radius is the distance from its middle to the nearest nucleus. Counts are for one boundary.", "excess_volume_A3_per_A2": 0.24, "repeat_in_coincidence_cells": 1, "repeat's_area_A2": 33.9, "the_boundary's_plane_is": "no mirror or glide plane", "disturbed_atoms_per_nm2": 26.6, "net_bonds_missing_per_nm2": 3.0, "bonds_cut_in_separation_per_nm2": 50.2, "shortest_distances_A": {"bicrystal": {"Al–Al": 2.73}, "bulk": {"Al–Al": 2.82}}, "roomiest_hole's_radius_A": {"bicrystal": 2.13, "bulk": 2.0}}, "r²SCAN_sites": {"about": "The 12 most disturbed of the boundary's unlike sites, and then the bulk's.", "columns": ["element", "height_over_the_boundary_A", "in_each_repeat", "bonds", "shortest_bond_A", "mean_bond_A", "voronoi_volume_A3"], "rows": [["Al", 0.9, 1, 12, 2.75, 2.82, 15.7], ["Al", 1.17, 1, 11, 2.75, 2.84, 17.0], ["Al", -0.51, 1, 12, 2.75, 2.83, 15.8], ["Al", -0.4, 1, 11, 2.73, 2.82, 16.5], ["Al", 2.32, 1, 11, 2.73, 2.79, 16.0], ["Al", -1.39, 1, 13, 2.82, 2.99, 18.1], ["Al", -1.89, 1, 11, 2.74, 2.78, 15.8], ["Al", 0.16, 1, 13, 2.75, 2.98, 17.6], ["Al", -3.13, 1, 12, 2.76, 2.87, 16.5], ["Al", -3.15, 1, 12, 2.75, 2.87, 16.7], ["Al", 1.68, 1, 12, 2.78, 2.86, 16.5], ["Al", -4.58, 1, 12, 2.77, 2.85, 16.2], ["Al", "bulk", null, 12, 2.82, 2.82, 15.9]]}, "r²SCAN_structure": {"about": "The relaxed bicrystal, in Cartesian Å. One boundary lies at z = 14.84, and the other at about 1.", "cell": [[2.825, 0.0, 0.0], [0.0, 11.984, 0.0], [0.0, 5.905, 29.673]], "atoms": ["Al 2.12 10.77 0.19", "Al 0.71 3.22 0.47", "Al 2.12 8.21 1.21", "Al 2.12 1.06 1.76", "Al 2.12 5.13 1.87", "Al 0.71 10.78 2.76", "Al 0.71 3.01 3.22", "Al 0.71 7.04 3.25", "Al 2.12 9.06 4.50", "Al 2.12 0.91 4.51", "Al 2.12 4.99 4.64", "Al 0.71 10.99 5.94", "Al 0.71 7.02 6.00", "Al 0.71 2.96 6.00", "Al 2.12 9.00 7.37", "Al 2.12 12.98 7.41", "Al 2.12 4.98 7.41", "Al 0.71 7.00 8.79", "Al 0.71 10.99 8.80", "Al 0.71 2.98 8.83", "Al 2.12 9.03 10.20", "Al 2.12 4.97 10.20", "Al 2.12 12.97 10.26", "Al 0.71 6.99 11.56", "Al 0.71 11.07 11.69", "Al 0.71 2.92 11.70", "Al 2.12 4.94 12.95", "Al 2.12 8.97 12.98", "Al 2.12 13.19 13.44", "Al 0.71 6.86 14.33", "Al 0.71 10.92 14.44", "Al 0.71 3.77 15.00", "Al 2.12 8.76 15.74", "Al 0.71 13.20 16.01", "Al 2.12 5.88 16.52", "Al 0.71 10.65 17.15", "Al 2.12 15.23 17.43", "Al 0.71 7.91 18.00", "Al 2.12 12.64 18.46", "Al 0.71 5.25 18.89", "Al 2.12 9.92 19.44", "Al 0.71 14.61 19.85", "Al 2.12 7.26 20.34", "Al 0.71 11.94 20.82", "Al 2.12 4.61 21.27", "Al 0.71 9.27 21.77", "Al 2.12 13.94 22.23", "Al 0.71 6.61 22.70", "Al 2.12 11.28 23.17", "Al 0.71 15.93 23.65", "Al 2.12 8.62 24.11", "Al 0.71 13.28 24.60", "Al 2.12 5.95 25.06", "Al 0.71 10.63 25.53", "Al 2.12 15.26 26.03", "Al 0.71 7.96 26.44", "Al 2.12 12.63 26.98", "Al 0.71 17.23 27.42", "Al 2.12 9.98 27.88", "Al 0.71 14.64 28.45", "Al 2.12 7.24 28.72", "Al 0.71 12.01 29.36"]}, "run_times": ["search for the boundary's low forms, on the learned potential NEP89 (in LAMMPS) and the learned potential PET-MAD, 2 runs: 266 to 390 s each on 16 vCPUs (AMD EPYC).", "r²SCAN relaxation of the bulk, in our DFT code (1 atoms): 8 s on 16 vCPUs (AMD EPYC).", "r²SCAN relaxation of one form of the boundary, with single points of it and of the perfect crystal, in our DFT code, 2 runs (62 to 63 atoms): 213 to 254 s each on 16 vCPUs (AMD EPYC, Intel Xeon).", "r²SCAN single points of the bicrystal and the perfect crystal, in our DFT code (33 atoms): 429 s on 16 vCPUs (Intel Xeon).", "search for the weakest cut, on the learned potential PET-MAD (62 atoms): 53 s on 16 vCPUs (AMD EPYC).", "r²SCAN relaxation and single point of the cleaved cell, in our DFT code, 2 runs (62 atoms): 164 to 183 s each on 16 vCPUs (Intel Xeon).", "PBEsol relaxation of the bulk, in our DFT code (1 atoms): 8 s on 16 vCPUs (AMD EPYC).", "PBEsol single points of the bicrystal and the perfect crystal, in our DFT code (33 atoms): 303 s on 16 vCPUs (Intel Xeon).", "PBEsol single point of the cleaved cell, in our DFT code (62 atoms): 114 s on 16 vCPUs (Intel Xeon).", "RPBE relaxation of the bulk, in our DFT code (1 atoms): 9 s on 16 vCPUs (AMD EPYC).", "RPBE single points of the bicrystal and the perfect crystal, in our DFT code (33 atoms): 294 s on 16 vCPUs (AMD EPYC).", "RPBE single point of the cleaved cell, in our DFT code (62 atoms): 192 s on 16 vCPUs (Intel Xeon)."]}